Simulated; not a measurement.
{"formula": "Ba4Pd4Si3", "space_group": "C2/c", "property": "electric field gradients and quadrupole couplings", "method": {"name": "r²SCAN", "program": "our DFT code", "known_error": "In our tests on 74 crystals, 83 quadrupole couplings of various elements lay typically 10% from the measured ones, and within 25% four times in five, though small ones can be far off."}, "notes": ["The gradients are for atoms at rest. Vzz is the tensor's principal value of largest size. A coupling is the size of eQVzz/h, for the isotope's tabulated quadrupole moment Q (Stone, IAEA, INDC(NDS)-0833, 2021). A site's number counts its element's sites in the structure's order."], "caution": "Some of these results are doubtful; see the notes after them.", "values": {"sites": {"Ba1": {"Vzz_1e21_V_per_m2": -12.7, "asymmetry": 0.89, "Vzz_axis": "at 24° to its shortest bond (to Pd)", "isotope": "137Ba", "quadrupole_coupling_size_MHz": 72.5, "highest_NQR_line_MHz": 40.8}, "Ba2": {"Vzz_1e21_V_per_m2": -4.97, "asymmetry": 0.81, "Vzz_axis": "at 30° to its shortest bond (to Pd)", "isotope": "137Ba", "quadrupole_coupling_size_MHz": 28.3, "highest_NQR_line_MHz": 15.6}, "Pd1": {"Vzz_1e21_V_per_m2": 12.4, "asymmetry": 0.2, "isotope": "105Pd", "quadrupole_coupling_size_MHz": 199, "highest_NQR_line_MHz": 59.1}, "Pd2": {"Vzz_1e21_V_per_m2": 13.6, "asymmetry": 0.38, "isotope": "105Pd", "quadrupole_coupling_size_MHz": 217, "highest_NQR_line_MHz": 63.4}, "Si1": {"Vzz_1e21_V_per_m2": -2.23, "asymmetry": 0.09}, "Si2": {"Vzz_1e21_V_per_m2": -2.93, "asymmetry": 0.79}}}, "structure": {"cell": {"a": 23.331, "b": 6.544, "c": 7.897, "beta": 106.44}, "sites": [["Ba", "8f", 0.0747, 0.1236, 0.4684], ["Ba", "8f", 0.1693, 0.387, 0.9268], ["Pd", "8f", 0.0488, 0.3693, 0.0619], ["Pd", "8f", 0.223, 0.145, 0.6142], ["Si", "4e", 0, 0.5753, 0.25], ["Si", "8f", 0.1963, 0.1063, 0.2959]], "relaxed_in": "r²SCAN", "starting_structure": "a guess, made by putting other elements into another crystal's structure, and relaxing or resizing it with learned potentials"}, "ground_state": {"method": "r²SCAN", "program": "our DFT code", "energy_above_hull_meV_per_atom": 78, "magnetic_order": "none"}, "notes_on_the_results": {"notes": ["The gradient at Pd1 and Pd2 is what is left of large parts that cancel. In our repeats of gradients over 0.3 × 10²¹ V/m² that passed our other checks, our DFT code's and VASP's sizes differed by over a quarter at 3 of 36 sites of Pd and 12 of 55 of Pt.", "At Pd1, Pd2, Si1 and Si2, a coarser mesh of k-points may change the gradient by up to a quarter, or by 0.04 × 10²¹ V/m² where it is small.", "Where the asymmetry is near 1, Vzz's sign and axis say little."]}, "run_times": {"this_property": ["Our DFT code, r²SCAN single point with electric field gradients, 2 runs (22 atoms): 32 s (196 k-points) and 54 s (320 k-points) on 16 vCPUs (Intel Xeon)."]}}